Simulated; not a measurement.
{"formula": "MgMn2AuN", "space_group": "P4/mmm", "property": "altermagnetism and spin splitting", "method": {"name": "r²SCAN", "program": "The DFT code and BoltzTraP2 26.3.1", "known_error": "Its classing of a given order agreed with a second analysis for all 137 antiferromagnets in our tests, and r²SCAN overstated the largest splitting by 40% in the one metal that we set against photoemission (Yang et al., arXiv:2405.12575)."}, "notes": ["In the calculated order, spins are opposed in all of the Mn–Mn pairs at 2.84 Å and in none at 4.01 Å. The real crystal's pattern can be another.", "The remaining notes are on the crystal's structure and ground state.", "r²SCAN can give a metal moments that are too large, or that the real one lacks, and can choose the wrong order.", "r²SCAN's large moments on Mn made several metals' volumes over 5% too large in our tests."], "values": {"is_altermagnet": true, "largest_spin_moment_within_a_sphere_μB": 3.39, "wave_type": "d", "mean_splitting_in_the_top_1_eV_of_filled_states_eV": 0.477, "mean_splitting_in_the_bottom_1_eV_of_empty_states_eV": 0.39, "largest_splitting_in_those_filled_states_eV": 1.677, "largest_spin_polarisation_of_a_current_percent": 15, "is_clearly_below_other_sorts_of_order": null, "best_other_order_less_best_altermagnet_meV_per_magnetic_atom": 38}, "structure": {"cell": {"a": 4.015, "c": 4.28}, "sites": [["Mg", "1a", 0, 0, 0], ["Mn", "2e", 0, 0.5, 0.5], ["Au", "1c", 0.5, 0.5, 0], ["N", "1b", 0, 0, 0.5]], "relaxed_in": "r²SCAN", "starting_structure": "a calculated one from the Alexandria database"}, "ground_state": {"method": "r²SCAN", "program": "dft", "energy_above_hull_meV_per_atom": 29, "magnetic_order": "antiferromagnetic"}, "notes_on_the_results": {"notes": ["It is an altermagnet, of d-wave type. No translation or inversion takes one spin's atoms to the other's, but a fourfold rotation does. So the two spins' bands are split, with a sign that changes across two surfaces through Γ. Of the orders that were searched, the best that isn't an altermagnet lies 43 meV per Mn higher. That compares the best order of each sort on the structure and k-points of the search's rougher runs, and so leaves out what each gains by relaxing. An order that alternates from cell to cell is no altermagnet. For each of the 5 distinct ways to double the cell, the one that is most like this order was also run, with no atom moved from this order's own relaxed structure. The lowest of those, which alternates across the (001) planes, lies 38 meV per Mn higher. The energy that is given for the best other order counts the lowest of the doubled cells too.", "The splittings leave out spin–orbit coupling, and are between each band and the same band of the other spin at its k-point. A mean splitting is over a mesh of 1,009 k-points that is skewed to keep off the planes where symmetry allows no splitting. The largest splitting found in the top 1 eV of the filled states is 1.68 eV, between −0.07 and +1.60 eV from the Fermi level, at a point near k = (0.49, 0.24, 0.46). Bands are paired in order of energy, which understates a splitting where they cross. By BoltzTraP2, at 300 K and with one relaxation time for both spins, a current is polarised by up to 15%, one way along [0 1 0] and the other way along [1 0 0]. Here k is in the reciprocal axes of the conventional cell."]}, "run_times": {"this_property": ["r²SCAN single point with band energies (5 atoms, 1,152 k-points, bands at 504 k-points, spin-polarised): 12 s on 16 vCPUs (AMD EPYC).", "BoltzTraP2, band interpolation and Boltzmann transport for one spin (5 atoms, 3 bands, 486 irreducible k-points): 5 s on 16 vCPUs (AMD EPYC).", "r²SCAN single point, 2 runs (spin-polarised): 25 s (5 atoms, 864 k-points) and 35 s (10 atoms, 432 k-points) on 4 vCPUs (Intel Xeon).", "r²SCAN single point, 4 runs (10 atoms, 432 k-points, spin-polarised): 8 to 19 s each on 16 vCPUs, summing to 52 s.", "Together these used 22 vCPU-minutes."]}}